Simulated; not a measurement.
{"formula": "Tc", "space_group": "P6_3/mmc", "property": "relaxed structure and ground state", "method": {"name": "rVV10", "program": "VASP 6.6.1", "in_general": "The crystal is relaxed with density functional theory in VASP, a plane-wave PAW code, using rVV10, a nonlocal van der Waals functional, with spin. DFT starts from a learned potential's guess (PET-MAD or PET-OMat) where that lies near the starting structure, and from the starting structure too where the guess goes far. A few collinear magnetic orders are tried wherever a moment survives, and the relaxation keeps the starting symmetry unless such an order lowers it. All this is at 0 K, for perfectly ordered crystals, without zero-point energy, spin–orbit coupling or a Hubbard U. VASP gives the energies, forces and stresses, and our own optimiser moves the atoms and the cell, with the stress corrected for the finite cutoff."}, "notes": ["Technetium has no stable isotope, so this crystal is radioactive."], "structure": {"cell": {"a": 2.775, "c": 4.447}, "sites": [["Tc", "2c", "1/3", "2/3", 0.25]], "relaxed_in": "rVV10", "starting_structure": "a measured one from the Crystallography Open Database", "before_relaxation": {"space_group": "P6_3/mmc", "cell": {"a": 2.74, "c": 4.398}, "sites": [["Tc", "2c", "1/3", "2/3", 0.25]]}}, "values": {"volume_Å3_per_atom": 14.82, "density_g_per_cm3": 10.97, "formation_energy_eV_per_atom": 0.0, "band_gap_eV": 0.0, "magnetic_order": "none"}, "measured": ["Measured at an unlisted temperature: a = 2.740 Å and c = 4.398 Å (Trzebiatowski and Rudzinski, Journal of the Less-Common Metals 6, 244, 1964; COD 1541062). The relaxed volume is 3.7% larger."], "notes_on_the_results": {"notes": ["Relaxed Tc: space group P6_3/mmc, 2 atoms in the primitive cell, 14.82 Å³ per atom, 10.97 g/cm³", "Neighbours: Tc has 12 Tc (6 at 2.74 and 6 at 2.77 Å) [anticuboctahedron].", "Formation energy: 0.000 eV per atom, from hcp Tc (space group P6_3/mmc).", "Magnetism: no moments. No lower state came from starting with parallel or opposed spins.", "Band gap (rVV10): none, so it is a metal. The density of states at the Fermi level, averaged over about 0.1 eV, is 1.01 per eV per atom."]}, "run_times": {"this_calculation": ["VASP, rVV10 single point, 6 runs (light settings): from 15 s (2 atoms, 196 k-points, spin-polarised) to 69 s (4 atoms, 882 k-points, spin-polarised) on 16 vCPUs, summing to 3.5 min.", "The learned potential PET-OMat, finite-difference Hessian to precondition DFT's relaxation, 2 runs (2 atoms): 8 to 11 s each on 4 vCPUs (AMD EPYC).", "VASP, rVV10 relaxation, 2 runs (2 atoms): 62 s (1,764 k-points, 5 steps) and 80 s (4,332 k-points, 3 steps) on 16 vCPUs (AMD EPYC).", "VASP, rVV10 single point with band energies (2 atoms, 1,764 k-points, bands at 300 k-points): 60 s on 16 vCPUs (AMD EPYC).", "Together these used 1.9 vCPU-hours."]}}